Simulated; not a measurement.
{"formula": "Ni2Rh9Ir", "space_group": "P4/mmm", "property": "Mössbauer parameters", "of": {"nucleus": "193Ir"}, "method": {"name": "r²SCAN", "program": "dft", "known_error": "These runs use the DFT code's usual PAW data, as the ground state did."}, "notes": ["The hyperfine field rests on the calculated magnetic order, leaves out its orbital and dipolar parts, which can be as large, and isn't given as a value. It has hardly been tested at this nucleus, and may be several times off.", "Spin–orbit coupling is left out, which can move the gradients at and beside Ir. In our tests it moved some heavy elements' by next to nothing, and Bi's in Bi₂Se₃ by over half.", "The gradients are those of the magnetic state, whose order, uneven filling of the orbitals or slight distortion can give a site a gradient or an asymmetry that the structure's symmetry forbids.", "The remaining notes are on the crystal's structure and ground state.", "r²SCAN can give a metal moments that are too large, or that the real one lacks, and can choose the wrong order."], "caution": "The crystal's structure or ground state is in some doubt; see the notes after the results.", "values": {"sites": {"Ir": {"isomer_shift_mm_per_s": 0.75, "quadrupole_splitting_mm_per_s": -0.17, "Vzz_1e21_V_per_m2": -1.07, "asymmetry": 0, "Vzz_axis": "along c", "contact_hyperfine_field_T": null}}}, "structure": {"cell": {"a": 3.77, "c": 11.278}, "sites": [["Ni", "2g", 0, 0, 0.3374], ["Rh", "1c", 0.5, 0.5, 0], ["Rh", "2e", 0, 0.5, 0.5], ["Rh", "2h", 0.5, 0.5, 0.3341], ["Rh", "4i", 0, 0.5, 0.1691], ["Ir", "1a", 0, 0, 0]], "relaxed_in": "r²SCAN", "starting_structure": "a calculated one from the Alexandria database"}, "ground_state": {"method": "r²SCAN", "program": "dft", "energy_above_hull_meV_per_atom": 21, "magnetic_order": "antiferromagnetic", "kind_of_order_is_decided_in_this_method": false}, "notes_on_the_results": {"notes": ["The parameters are for atoms at rest. Velocities are for the γ ray of 73 keV. The splitting has the sign of eQVzz, for the ground level's tabulated quadrupole moment Q of +751 mb (Stone, IAEA, INDC(NDS)-0833, 2021).", "At Ir, a coarser mesh of k-points changes the quadrupole splitting by 0.01 mm/s.", "At Ir the calculation gives a contact hyperfine field of zero.", "By Löwdin's projections in the DFT code, Ir's d orbitals hold 7.81 electrons, and dxy + dx²−y² − (dxz + dyz)/2 − dz² is +0.01, with z along the axis of Vzz. These counts move charge from anions to cations, so they compare only between sites with like neighbours, and to about 0.03 electron. A positive imbalance makes Vzz more positive, but uneven p orbitals, which aren't counted, often outweigh it.", "The isomer shift is against Ir metal, from the density at the nucleus by a straight line that is fitted to the measured shifts of 7 sites. So few sites make the known error itself unsure, and five of them are complex ions, which we calculated in salts of our own choice.", "The remaining notes are on the crystal's structure and ground state.", "The magnetic order is undecided, since the lowest states are too close to rank with confidence."]}, "run_times": {"this_property": ["r²SCAN single point with electric field gradients (24 atoms, 576 k-points, spin-polarised): 5.6 min on 16 vCPUs (Intel Xeon).", "r²SCAN single point with electric field gradients on a coarser k-mesh as a check (24 atoms, 507 k-points, spin-polarised): 76 s on 16 vCPUs (Intel Xeon).", "r²SCAN single point (24 atoms, 392 k-points, spin-polarised): 93 s on 16 vCPUs (AMD EPYC).", "Together these used 2.2 vCPU-hours."]}}